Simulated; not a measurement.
{"formula": "SrZnIn3", "space_group": "Cmcm", "property": "plasma frequency and Fermi velocity", "method": {"name": "r²SCAN", "program": "The DFT code and BoltzTraP2 26.3.1", "known_error": "In our tests on 28 metals, its plasma frequencies missed the measured ones by 13% in the median and were mostly too high, most of all in the magnets Fe and FeSn, at 1.7 and 2.6 times the measured."}, "notes": ["BoltzTraP2 interpolated the bands from 2445 irreducible k-points. The sums over the Fermi surface are at 300 K, without spin–orbit coupling. The plasma frequency is Drude's, unscreened. All electrons are taken to have one mean free path λ, which isn't calculated. Correlations that make electrons heavier are left out."], "values": {"plasma_frequency_eV": 4.85, "rms_fermi_velocity_1e5_m_per_s": 9.49, "resistivity_times_mean_free_path_1e-16_ohm_m2": 21.3, "lowest_plasma_frequency_eV": 3.02, "highest_plasma_frequency_eV": 5.82, "resistivity_times_mean_free_path_along_best_axis_1e-16_ohm_m2": 16.0, "resistivity_times_mean_free_path_along_worst_axis_1e-16_ohm_m2": 42.3}, "structure": {"cell": {"a": 6.548, "b": 12.079, "c": 6.567}, "sites": [["Sr", "4c", 0, 0.2457, 0.25], ["Zn", "4c", 0, 0.6351, 0.25], ["In", "4c", 0, 0.8518, 0.25], ["In", "8e", 0.2617, 0, 0]], "relaxed_in": "r²SCAN", "starting_structure": "a calculated one from the Alexandria database"}, "ground_state": {"method": "r²SCAN", "program": "dft", "energy_above_hull_meV_per_atom": 0, "magnetic_order": "none"}, "notes_on_the_results": {"notes": ["The plasma frequency is 5.82 eV along c, 5.26 along a and 3.02 along b, with a root mean square of 4.85. On their own k-mesh, these sums have 0.26 states per eV and atom at the Fermi level.", "The resistivity times λ is 16.0 × 10⁻¹⁶ Ω m² along c, 18.2 along a and 42.3 along b, with a harmonic mean of 21.3."]}, "run_times": {"this_property": ["r²SCAN single point with band energies, 9 runs (10 atoms, 180 k-points): from 8 s (bands at 60 k-points) to 64 s (bands at 2,445 k-points) on 16 vCPUs (AMD EPYC), summing to 3.0 min.", "BoltzTraP2, band interpolation and Boltzmann transport, 5 runs (10 atoms, 5 bands): from 7 s (150 irreducible k-points) to 42 s (2,445 irreducible k-points) on 4 vCPUs (AMD EPYC), summing to 75 s.", "Together these used 54 vCPU-minutes."]}}